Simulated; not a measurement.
{"formula": "Cs3LuAs2S8", "space_group": "P-1", "property": "relaxed structure and formation energy", "method": {"name": "r²SCAN+rVV10", "program": "dft"}, "notes": ["A learned potential took the relaxation's first steps, and DFT finished it. No distortion of lower symmetry was looked for, except any that an order of spins or orbitals brings, so the crystal may be unstable against one.", "The hull is built from a list of measured and predicted phases of these elements, in the same method. Most of those were relaxed by a learned potential and then loosely by DFT, which in a few left the potential's cell as it was.", "A label such as Cs1 counts that element's sites, in the structure's order.", "Our list of phases has no other structure of this formula, so none was compared.", "The gap in r²SCAN+rVV10 is typically 20 to 30% too narrow, by our tests."], "structure": {"cell": {"a": 9.72, "b": 10.551, "c": 10.585, "alpha": 106.84, "beta": 104.73, "gamma": 114.32}, "sites": [["Cs", "1a", 0, 0, 0], ["Cs", "1d", 0.5, 0, 0], ["Cs", "2i", 0.0212, 0.7662, 0.5594], ["Cs", "2i", 0.2288, 0.4749, 0.948], ["Lu", "2i", 0.4899, 0.2232, 0.4944], ["As", "2i", 0.2435, 0.8287, 0.2441], ["As", "2i", 0.4937, 0.4006, 0.2543], ["S", "2i", 0.1301, 0.7504, 0.0151], ["S", "2i", 0.1641, 0.9745, 0.3575], ["S", "2i", 0.191, 0.6398, 0.3066], ["S", "2i", 0.3154, 0.6381, 0.6331], ["S", "2i", 0.3182, 0.3262, 0.3458], ["S", "2i", 0.3872, 0.2648, 0.0239], ["S", "2i", 0.4022, 0.3528, 0.6988], ["S", "2i", 0.4835, 0.0319, 0.6606]], "relaxed_in": "r²SCAN+rVV10", "before_relaxation": {"source": "a guess, made by putting other elements into another crystal's structure, and relaxing or resizing it with learned potentials", "space_group": "P-1", "cell": {"a": 9.759, "b": 10.602, "c": 11.035, "alpha": 107.27, "beta": 104.43, "gamma": 113.76}, "sites": [["Cs", "1a", 0, 0, 0], ["Cs", "1d", 0.5, 0, 0], ["Cs", "2i", 0.0138, 0.7621, 0.5376], ["Cs", "2i", 0.2324, 0.4809, 0.9574], ["Lu", "2i", 0.4927, 0.2322, 0.4909], ["As", "2i", 0.2525, 0.8399, 0.256], ["As", "2i", 0.4969, 0.406, 0.2597], ["S", "2i", 0.1397, 0.7602, 0.0356], ["S", "2i", 0.1726, 0.9861, 0.3647], ["S", "2i", 0.1984, 0.6469, 0.3087], ["S", "2i", 0.3154, 0.6346, 0.6327], ["S", "2i", 0.3202, 0.3325, 0.3455], ["S", "2i", 0.3934, 0.2734, 0.038], ["S", "2i", 0.3985, 0.3493, 0.6914], ["S", "2i", 0.4802, 0.0185, 0.6558]]}}, "values": {"formation_energy_eV_per_atom": -1.081, "energy_above_hull_meV_per_atom": 18, "cohesive_energy_eV_per_atom": 3.77, "band_gap_eV": 2.11, "gap_is_direct": false, "least_direct_gap_eV": 2.15, "density_g_per_cm3": 3.8, "volume_Å3_per_atom": 30.56, "magnetic_order": "none", "dimensions_of_bonding": 3, "is_polar": false, "nearest_neighbours_Å": {"As–S": 2.12, "Lu–S": 2.71, "Cs–S": 3.34}, "neighbours": {"Cs1": "8 S at 3.38 to 3.85 Å", "Cs2": "8 S at 3.37 to 3.89 Å", "Cs3": "8 S at 3.53 to 3.87 Å", "Cs4": "10 S at 3.34 to 4.28 Å and 4 As at 3.85 to 4.08 Å [1 more S at 4.66 Å]", "Lu": "7 S at 2.71 to 3.03 Å", "As1": "4 S (1 at 2.12, 1 at 2.18 and 2 at 2.19 Å) and 1 Cs at 3.85 Å", "As2": "4 S at 2.13 to 2.21 Å [AsS₄ tetrahedron, angles 101 to 113°]", "S1 and S6": "1 As at 2.12 to 2.13 Å and 4 Cs at 3.34 to 3.55 Å", "S2 and S4": "1 As at 2.19 Å, 1 Lu at 2.76 to 2.78 Å and 4 Cs at 3.61 to 4.28 Å", "S3 and S7": "1 As at 2.18 to 2.21 Å, 1 Lu at 2.71 to 2.73 Å and 3 Cs at 3.68 to 3.87 Å", "S5": "1 As at 2.15 Å, 1 Lu at 2.75 Å and 2 Cs at 3.53 and 3.60 Å", "S8": "1 As at 2.19 Å, 2 Lu at 2.87 and 3.03 Å and 2 Cs at 3.67 and 3.83 Å"}, "lowest_mixture_of_other_formulas": [{"formula": "CsAsS3", "space_group": "P2_1", "share_of_atoms": 0.595, "formation_energy_eV_per_atom": -0.67, "structure_is_by_analogy": true}, {"formula": "CsLu3S5", "space_group": "Pnma", "share_of_atoms": 0.214, "formation_energy_eV_per_atom": -2.279, "structure_is_by_analogy": true}, {"formula": "Cs3AsS4", "space_group": "Pnma", "share_of_atoms": 0.191, "formation_energy_eV_per_atom": -1.112, "structure_is_from": "Alexandria"}], "energy_above_that_mixture_meV_per_atom": 18}, "notes_on_the_results": {"notes": ["Through its 7 S, Lu shares edges with 1 Lu and 3 As, and a corner with 1 As. Through its 4 S, As1 shares edges with 2 Lu. Through its 4 S, As2 shares an edge with 1 Lu, and a corner with 1 Lu. That count leaves out Cs.", "The formation energy is relative to bcc Cs, hcp Lu (ferromagnetic in r²SCAN+rVV10, unlike the real metal; the moments lower that metal by about 25 meV per Lu atom), grey As and orthorhombic S₈.", "No moments survive from a start with parallel spins.", "The band gap is indirect, from the zone-boundary point k = (0, 0, 0.5) to Γ. The least direct gap lies at Γ. Here k is in the reciprocal axes of the conventional cell."], "on_the_method": {"known_error": "On compounds with a large volume per atom in our tests, it missed measured formation enthalpies by 0.06 eV per atom and volumes by 1.7% on average. Its competing phases and elements may have used any of our builds. Put on one zero, their energies agreed within 0.13 meV per atom in nine of ten, but about one magnetic run in fifty ended in another state."}}, "run_times": {"relaxation_and_ground_state": ["The learned potential PET-MAD, first guess at the structure, which DFT may not use (28 atoms): 10 s on 4 vCPUs (Intel Xeon).", "r²SCAN+rVV10 single point, 2 runs (28 atoms): 13 s (18 k-points, spin-polarised) and 26 s (4×4×4 k-mesh) on 16 vCPUs (AMD EPYC).", "r²SCAN+rVV10 relaxation (28 atoms, 18 k-points, 7 steps): 19 s on 16 vCPUs (AMD EPYC).", "r²SCAN+rVV10 single point with band energies, 2 runs (28 atoms, 18 k-points): 20 s (bands at 29 k-points) and 29 s (bands at 66 k-points) on 16 vCPUs (AMD EPYC).", "Together these used 29 vCPU-minutes."]}}